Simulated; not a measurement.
{"formula": "Rb3ZrTe3", "space_group": "C2/m", "property": "electric field gradients and quadrupole couplings", "method": {"name": "r²SCAN+rVV10", "program": "dft", "known_error": "In our tests on 74 crystals, 83 quadrupole couplings of various elements lay typically 10% from the measured ones, and within 25% four times in five, though small ones can be far off."}, "notes": ["The gradients are for atoms at rest. Vzz is the tensor's principal value of largest size. A coupling is the size of eQVzz/h, for the isotope's tabulated quadrupole moment Q (Stone, IAEA, INDC(NDS)-0833, 2021). A site's number counts its element's sites in the structure's order.", "Spin–orbit coupling is left out, which can move the gradients at and beside Te. In our tests it moved some heavy elements' by next to nothing, and Bi's in Bi₂Se₃ by over half.", "The remaining notes are on the crystal's structure and ground state.", "Without spin–orbit coupling, a narrow gap in r²SCAN+rVV10 of a compound of Sb, Te, Hg or Tl can be too wide as well as too narrow."], "caution": "Some of these results are doubtful; see the notes after them.", "structure": {"cell": {"a": 9.509, "b": 14.283, "c": 9.23, "beta": 105.77}, "sites": [["Rb", "4g", 0, 0.1625, 0], ["Rb", "4h", 0, 0.2894, 0.5], ["Rb", "4i", 0.3958, 0, 0.1238], ["Zr", "4i", 0.1431, 0, 0.6395], ["Te", "4i", 0.1468, 0, 0.3355], ["Te", "8j", 0.2167, 0.3417, 0.218]], "relaxed_in": "r²SCAN+rVV10", "starting_structure": "a calculated one from the Alexandria database"}, "values": {"sites": {"Rb1": {"Vzz_1e21_V_per_m2": -1.97, "asymmetry": 0.28, "Vzz_axis": "at 73° to its shortest bond (to Te)", "isotope": "87Rb", "quadrupole_coupling_size_MHz": 6.35, "highest_NQR_line_MHz": 3.22}, "Rb2": {"Vzz_1e21_V_per_m2": 2.78, "asymmetry": 0.26, "Vzz_axis": "along b", "isotope": "87Rb", "quadrupole_coupling_size_MHz": 8.96, "highest_NQR_line_MHz": 4.53}, "Rb3": {"Vzz_1e21_V_per_m2": -1.37, "asymmetry": 0.85, "Vzz_axis": "at 70° to its shortest bond (to Rb)", "isotope": "87Rb", "quadrupole_coupling_size_MHz": 4.42, "highest_NQR_line_MHz": 2.46}, "Zr": {"Vzz_1e21_V_per_m2": -10.0, "asymmetry": 0.61, "isotope": "91Zr", "quadrupole_coupling_size_MHz": 42.6, "highest_NQR_line_MHz": 12.0}, "Te1": {"Vzz_1e21_V_per_m2": 5.15, "asymmetry": 0.74}, "Te2": {"Vzz_1e21_V_per_m2": -4.21, "asymmetry": 0.73}}}, "ground_state": {"method": "r²SCAN+rVV10", "program": "dft", "energy_above_hull_meV_per_atom": 31, "magnetic_order": "none"}, "notes_on_the_results": {"notes": ["Where the asymmetry is near 1, Vzz's sign and axis say little."]}, "run_times": {"this_property": ["r²SCAN+rVV10 single point with electric field gradients (14 atoms, 64 k-points): 8 s on 16 vCPUs (AMD EPYC)."]}}